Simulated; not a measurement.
{"formula": "Ba3CoSb2O9", "space_group": "P6_3/mmc", "property": "Bader charges", "method": {"name": "r²SCAN+U (U = 2.3 eV on Co), with Bader's analysis of the density", "program": "our DFT code", "known_error": "In our tests on over 100 crystals, our DFT code's and VASP's mean charges of an element differed by 0.01 e in the median, and by about 0.3 e at most, in perchlorates, where our DFT code's match a calculation with all the electrons."}, "notes": ["A Bader charge is not an oxidation state: in a salt it's usually smaller, and in an alloy it also counts how the atoms share the space.", "Our own script averages the atoms' charges, and gives any maximum of the density on a bond between two like atoms of a non-metal or metalloid to those atoms.", "The values leave out spin–orbit coupling.", "The remaining notes are on the crystal's structure and ground state.", "In our tests on oxides, the gap in r²SCAN with a U missed measured ones by 0.5 eV on average, and was about as often too wide as too narrow.", "r²SCAN+U can choose the wrong magnetic order, or give one to a crystal that really has none."], "values": {"mean_charges_e": {"Ba": 1.61, "Co": 1.48, "Sb": 2.96, "O": -1.36}, "mean_basin_volumes_Å3": {"Ba": 22.7, "Co": 9.0, "Sb": 8.9, "O": 13.5}}, "structure": {"cell": {"a": 5.868, "c": 14.514}, "sites": [["Ba", "2b", 0, 0, 0.25], ["Ba", "4f", "1/3", "2/3", 0.0877], ["Co", "2a", 0, 0, 0], ["Sb", "4f", "1/3", "2/3", 0.6518], ["O", "6h", 0.5186, 0.0372, 0.25], ["O", "12k", 0.1696, 0.3392, 0.5844]], "relaxed_in": "r²SCAN+U (U = 2.3 eV on Co)", "starting_structure": "a measured one from the Crystallography Open Database"}, "ground_state": {"method": "r²SCAN+U", "program": "our DFT code", "energy_above_hull_meV_per_atom": 0, "magnetic_order": "antiferromagnetic"}, "run_times": {"this_property": ["Our DFT code, r²SCAN+U single point with Bader charges (60 atoms, 72 k-points, spin-polarised): 2.9 min on 16 vCPUs (AMD EPYC)."]}}